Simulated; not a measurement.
{"formula": "BiB3O6", "space_group": "Pca2_1", "property": "point defect", "of": {"defect": "Ge on B's site", "site": ["B", "4a", 0.0016, 0.8245, 0.0808]}, "method": {"name": "r²SCAN supercell at one k-point, searched from several starting structures in PBEsol, relaxed in VASP, given its energies by single points in our DFT code, corrected for its size, and set against HSE06's band edges", "program": "VASP 6.6.1 for the supercells' structures, with our DFT code for their energies, our DFT code for the band edges and the permittivity, and pydefect 0.10.1 for the correction", "known_error": "Twenty donors' levels were 0.15 eV from measured ones on average, but the seven deeper than 0.1 eV were 0.4 off and the worst 1.4; formation energies were 0.5 eV off for Schottky and Frenkel pairs, nearly all in halides, and a like calculation of neutral oxygen vacancies was 0.8 eV off. All those tests but the oxygen vacancies' had VASP's energies for the supercells, and not our DFT code's. The cells weren't relaxed again in our DFT code, which would usually change the energies only slightly."}, "notes": ["Only the nearest neighbours are listed, so longer bonds may be left out. In such a compound of Bi, HSE06's gap may be too wide as well as too narrow, and the levels' depths err with it. The edges' error also passes into the formation energies of charged states, and of those with a shallow or localised carrier.", "The remaining notes are on the crystal's structure and ground state.", "With spin–orbit coupling a gap in r²SCAN is usually too narrow, so it needn't be nearer the real one than the gap without."], "structure": {"cell": {"a": 18.464, "b": 4.461, "c": 4.288}, "sites": [["Bi", "4a", 0.1622, 0.1548, 0], ["B", "4a", 0.0016, 0.8245, 0.0808], ["B", "4a", 0.0723, 0.6717, 0.5529], ["B", "4a", 0.2128, 0.634, 0.5298], ["O", "4a", 0.0181, 0.8722, 0.7263], ["O", "4a", 0.0602, 0.3617, 0.628], ["O", "4a", 0.0679, 0.7365, 0.2231], ["O", "4a", 0.1458, 0.7572, 0.6621], ["O", "4a", 0.2116, 0.3093, 0.5374], ["O", "4a", 0.2244, 0.7466, 0.2114]], "relaxed_in": "r²SCAN", "starting_structure": "a calculated one from the Materials Project"}, "values": {"host_band_gap_eV": 5.37, "stable_charges": [1, -1], "transition_levels": [{"charges": "+1/-1", "above_valence_band_eV": 4.16, "below_conduction_band_eV": 1.21}], "formation_energy_with_fermi_level_at_valence_band_top_eV": {"+1": -1.25, "-1": 7.07}, "formation_energy_with_fermi_level_in_mid_gap_eV": 1.43, "growth_for_these_energies": {"favours_the_defect": "most", "chemical_potentials_from_elements_at_0_K_eV": {"Ge": -0.13, "B": -2.37}, "in_equilibrium_with": ["elemental Bi", "solid GeO₂ from the Materials Project"]}}, "ground_state": {"method": "r²SCAN", "program": "our DFT code", "energy_above_hull_meV_per_atom": 0, "magnetic_order": "none"}, "notes_on_the_results": {"notes": ["Charges from +1 to −1 were calculated, in a supercell of 160 atoms whose images lie 8.9 Å apart. There, at one mean-value k-point, away from Γ, VASP relaxed 14 defect structures with PBEsol, and then, with r²SCAN, the best at each charge that the defect held. A relaxation stops, often at its first step in the second functional, once it is predicted to gain under 4 meV more in the first or 8 meV in the second, and that gain is counted. One that runs out of steps may have up to 50 meV left. The size correction (after Kumagai and Oba) uses a static permittivity of 16 to 27 by axis. Of three sites it is on the one that is lowest at a charge of +1, by 0.09 and 0.51 eV in PBEsol. Its other charges were started only there, and on another site its levels may differ.", "Aligned by the mean electrostatic potential, HSE06's valence-band top lies 0.68 eV below r²SCAN's, and its conduction-band bottom 0.25 eV above r²SCAN's, whose gap is 4.45 eV with the supercell's settings. These values leave out spin–orbit coupling, which narrows the ground state's gap by 1.05 eV. Unless it is said below, a deep level stays put while those edges move, so its depth changes by that edge's shift.", "The formation energies and levels are from single points in our DFT code with r²SCAN, at the same k-point, on the structures that VASP relaxed: the perfect cell's and the defect's at charges of +1, 0 and −1, and also as the trapped electron distorts it. The elements' energies are our DFT code's too, as the chemical potentials are. The structures, the spins, the orbitals that decide which states count and the relaxation that follows a capture are VASP's. So are r²SCAN's own gap and band edges above.", "The level (+1/−1) takes more than one electron at once (negative U), and there the charge 0 lies 0.22 eV higher with its electron self-trapped (and its self-interaction taken out).", "At a charge of +1, it has 4 O at 1.71 to 1.78 Å, where B had 4 O at 1.42 to 1.56 Å. At a charge of −1, it has 4 O at 1.81 to 1.89 Å, where B had 4 O at 1.42 to 1.56 Å, and lies 0.5 Å off the site, and one O atom has moved 0.9 Å away from the defect's site.", "The following capture's numbers are only for information, and aren't settled, since one of its two states is never stable. At a charge of 0 the defect can capture a hole from the valence-band top, which frees 4.38 eV. The atoms then move, by 5.8 amu^½ Å in mass-weighted distance, and give 2.05 eV to phonons, so the emission peaks at 2.33 eV. Of that relaxation, 0.24 eV is the correction for the cell's size, mostly for the ions' polarisation beyond it. The motion and its forces are only those within the cell. By the forces that set off that motion, the phonons' mean energy is 56 meV, and so the Huang–Rhys factor is 37. That makes the band 0.80 eV wide at half its height in the cold, and 0.89 eV at 300 K. The two states' parabolas cross 0.66 eV up, which is the classical barrier to capture without light. Any error in HSE06's gap passes into these energies. This capture is at the level (+1/0), 4.38 eV above the valence-band top and 0.99 eV below the conduction-band bottom. That isn't among the levels above, since the state at a charge of 0 misses being stable by 0.22 eV where it comes nearest. In that state the electron traps itself. 30% of its orbital is on one Bi, with 18% on one Ge and 29% in all on three O nearby. The Bi's 5 bonds to O, of 2.25 to 2.50 Å, change by between −0.03 and +0.30 Å. The Bi moves 0.23 Å relative to those neighbours.", "With the Fermi level at the valence-band top, the formation energy is 3.13 eV at a charge of 0. By these runs that charge is never stable.", "O₂ is taken as no richer than at 1000 K and 1 bar, and all else is at 0 K. With the Fermi level less than 1.25 eV above the valence-band top its energy is below zero, so it would form until it had pushed the Fermi level back. The supercell's shape and volume were held, and the strain around this Ge reaches its images, so the formation energies may be too high or too low.", "The remaining notes are on the crystal's structure and ground state.", "Without spin–orbit coupling, a wide gap in r²SCAN of an oxide of Bi is typically within about 10% of the measured edge of absorption."]}, "run_times": {"this_property": ["Our DFT code, r²SCAN single point, 6 runs: from 19 s (40 atoms, 30 k-points) to 2.6 min (160 atoms, 1 k-point, spin-polarised) on 4 vCPUs, summing to 7.6 min.", "Our DFT code, HSE06 single point with band energies (40 atoms, 18 k-points, bands at 5 k-points): 3.0 min on 16 vCPUs (AMD EPYC).", "Our DFT code, r²SCAN single point with band energies (40 atoms, 50 k-points, bands at 4 k-points): 15 s on 16 vCPUs (AMD EPYC).", "Our DFT code, r²SCAN DFPT Γ-point phonons, permittivity and Born charges with their ground state (40 atoms, 30 k-points, further k-points of its own for the field's response): 2.3 min on 16 vCPUs (AMD EPYC).", "pydefect, finite-size charge corrections, 25 runs: 2 to 13 s each on 4 vCPUs (AMD EPYC), summing to 1.9 min.", "Our DFT code, r²SCAN single point with band energies (40 atoms, 50 k-points, bands at 14 k-points): 2.1 min on 4 vCPUs (Intel Xeon).", "Its runs, timed or not, include those on the perfect crystal, and any on an element, but not those behind its hull of competing phases."]}}